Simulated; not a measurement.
{"material": "monolayer HfSe₂ on Mg(0001)", "family": "contacts to monolayer semiconductors", "design": {"channel": "HfSe2", "contact": "Mg", "face": null}, "system": "monolayer HfSe₂ on Mg(0001)", "channel": "HfSe₂", "contact": "Mg", "contact_structure": "hcp", "contact_face": "(0001)", "method": "One unstrained sheet on a slab of the contact, relaxed in r²SCAN+rVV10 by our DFT code, with 0.1 eV of Gaussian smearing, from a structure that the learned potential PET-MAD had chosen and relaxed. The free sheet's HSE06 band edges, with spin–orbit shifts from r²SCAN in VASP, are placed by the electrostatic potential at the sheet's innermost atoms. The values are the cells' weighted mean.", "check_against_measurements": {"summary": "Against published spectra of 18 monolayers on clean conductors (such as those of Bruix et al.), hole barriers were 0.20 eV off (root mean square, and 0.64 at worst), and the change from one channel to another 0.13 eV off, while three monolayer transistors' electron barriers (Xing et al. and Liu et al.) were 0.16 to 0.63 eV under the calculated ones. The change from one contact to another is much less sure: in those spectra it was 0.23 eV off, no better than predicting no change (0.20), and in devices, mostly of thicker flakes that were calculated as one sheet, it was 0.34 eV off against 0.42, a gain that rests on one laboratory's series, with only 5 of 14 large calculated changes measured at half their size or more. One more measured contact gave no result, as its relaxation didn't settle. A later comparison, with one spectrum each of MoSSe, WSSe, PtTe₂, phosphorene, arsenene and PbI₂ (such as that of Sakano et al.), was worse: their hole barriers were 0.38 eV off (0.73 for phosphorene), and a change of channel 0.41 eV, against 0.73 for predicting none. Beyond those, only the dichalcogenides of Mo and W, PtSe₂, InSe and GaSe were compared. The other properties, the metallic compounds and most of the other contacts weren't.", "properties": {"electron barrier": {"bar": "missed, with an error of 0.23 eV in a change of contact in spectra, against 0.20 for predicting no change, though it met the bar in devices and, over all the spectra, for a change of channel", "least_change_taken_as_resolved": "0.45 eV"}, "hole barrier": {"bar": "missed, with an error of 0.23 eV in a change of contact in spectra, against 0.20 for predicting no change, though it met the bar in devices and, over all the spectra, for a change of channel", "least_change_taken_as_resolved": "0.45 eV"}}, "failed": {"a barrier's change between two contacts, against spectra": "an error in a change of 0.23 eV, against a bar of 0.40 and 0.20 for predicting no change, though it beat that against devices"}}, "limits": "This is an ideal, clean and static contact to an undoped sheet, unlike a metal that is evaporated straight onto one. The free sheet's edges are moved rigidly, which leaves out the contact's screening of the gap and the mixing of their states. Barriers read from transistors can be far lower. Only pure Fe, Co and Ni have spin, and no charge density wave is looked for, though a contact's free top layer can relax into one. The sheet can shift one thin slab's work function by up to about 0.3 eV.", "caution": "Some of these results are doubtful; see the notes after them.", "definitions": "The electron barrier is the sheet's conduction edge less the Fermi level, and the hole barrier the Fermi level less its valence edge. The spacing is between the two facing planes of atoms. The work of separation parts the two without letting either relax.", "free_sheet": {"structure": "1T", "lattice_A": [3.754, 3.754], "ionisation_energy_eV": 5.908, "electron_affinity_eV": 4.772}, "values": {"electron_barrier_eV": 0.2, "hole_barrier_eV": 0.936, "work_function_of_slab_underside_eV": 3.934, "vacuum_level_change_on_adding_sheet_eV": 0.926, "rigid_work_of_separation_J_per_m2": 0.529, "spacing_between_outer_planes_A": 2.695}, "cells": [{"contact_thickness": "4 planes", "contact_strains": [-0.0157, -0.0157], "area_A2": 109.87, "weight": 0.5, "values": {"electron_barrier_eV": 0.196, "hole_barrier_eV": 0.94, "work_function_of_slab_underside_eV": 3.943, "vacuum_level_change_on_adding_sheet_eV": 0.919, "rigid_work_of_separation_J_per_m2": 0.529, "spacing_between_outer_planes_A": 2.701}, "largest_force_eV_per_A": 0.03, "structure_from_learned_potential": {"cell_A": [[11.263, 0.0, 0.0], [-5.632, 9.754, 0.0], [0.0, 0.0, 27.718]], "symbols": ["Hf", "Se", "Se", "Hf", "Se", "Se", "Hf", "Se", "Se", "Hf", "Se", "Se", "Hf", "Se", "Se", "Hf", "Se", "Se", "Hf", "Se", "Se", "Hf", "Se", "Se", "Hf", "Se", "Se", "Mg", "Mg", "Mg", "Mg", "Mg", "Mg", "Mg", "Mg", "Mg", "Mg", "Mg", "Mg", "Mg", "Mg", "Mg", "Mg", "Mg", "Mg", "Mg", "Mg", "Mg", "Mg", "Mg", "Mg", "Mg", "Mg", "Mg", "Mg", "Mg", "Mg", "Mg", "Mg", "Mg", "Mg", "Mg", "Mg", "Mg", "Mg", "Mg", "Mg", "Mg", "Mg", "Mg", "Mg", "Mg", "Mg", "Mg", "Mg", "Mg", "Mg", "Mg", "Mg"], "positions_A": [[4.749, 3.749, 19.141], [4.748, 5.919, 20.675], [6.654, 4.828, 17.581], [2.883, 6.997, 19.117], [2.886, 9.162, 20.652], [4.782, 8.071, 17.504], [1.0, 10.263, 19.133], [0.986, 12.411, 20.697], [2.889, 11.353, 17.549], [8.518, 3.747, 19.201], [8.527, 5.928, 20.718], [10.376, 4.825, 17.568], [6.65, 7.002, 19.168], [6.651, 9.18, 20.676], [8.523, 8.069, 17.534], [4.776, 10.246, 19.13], [4.781, 12.399, 20.695], [6.64, 11.326, 17.479], [12.27, 3.729, 19.135], [12.287, 5.908, 20.667], [14.137, 4.823, 17.491], [10.399, 7.002, 19.159], [10.394, 9.18, 20.672], [12.264, 8.088, 17.496], [8.521, 10.257, 19.119], [8.514, 12.41, 20.672], [10.394, 11.345, 17.49], [0.001, 0.002, 14.898], [3.049, 0.761, 14.905], [0.861, 2.972, 14.893], [-1.282, 5.223, 14.858], [-3.428, 7.52, 14.861], [6.037, 1.516, 14.871], [3.889, 3.784, 14.899], [1.751, 5.988, 14.861], [-0.411, 8.234, 14.878], [9.064, 2.234, 14.86], [6.924, 4.527, 14.861], [4.786, 6.795, 14.86], [2.577, 9.002, 14.838], [-0.433, 1.751, 12.265], [2.599, 2.501, 12.265], [0.433, 4.752, 12.265], [-1.733, 7.003, 12.265], [-3.899, 9.254, 12.265], [5.632, 3.252, 12.265], [3.466, 5.502, 12.265], [1.3, 7.754, 12.265], [4.765, 0.25, 12.265], [8.664, 4.002, 12.265], [6.498, 6.253, 12.265], [4.332, 8.504, 12.265], [7.798, 1.0, 12.265], [0.0, 0.0, 9.64], [3.032, 0.75, 9.64], [0.866, 3.001, 9.64], [-1.3, 5.252, 9.64], [-3.466, 7.503, 9.64], [6.065, 1.501, 9.64], [3.899, 3.752, 9.64], [1.733, 6.003, 9.64], [-0.433, 8.254, 9.64], [9.097, 2.251, 9.64], [6.931, 4.502, 9.64], [4.765, 6.753, 9.64], [2.599, 9.004, 9.64], [-0.433, 1.751, 7.0], [2.599, 2.501, 7.0], [0.433, 4.752, 7.0], [-1.733, 7.003, 7.0], [-3.899, 9.254, 7.0], [5.632, 3.252, 7.0], [3.466, 5.502, 7.0], [1.3, 7.754, 7.0], [4.765, 0.25, 7.0], [8.664, 4.002, 7.0], [6.498, 6.253, 7.0], [4.332, 8.504, 7.0], [7.798, 1.0, 7.0]]}, "structure_after_dft": {"cell_A": [[11.263, 0.0, 0.0], [-5.632, 9.754, 0.0], [0.0, 0.0, 27.718]], "symbols": ["Hf", "Se", "Se", "Hf", "Se", "Se", "Hf", "Se", "Se", "Hf", "Se", "Se", "Hf", "Se", "Se", "Hf", "Se", "Se", "Hf", "Se", "Se", "Hf", "Se", "Se", "Hf", "Se", "Se", "Mg", "Mg", "Mg", "Mg", "Mg", "Mg", "Mg", "Mg", "Mg", "Mg", "Mg", "Mg", "Mg", "Mg", "Mg", "Mg", "Mg", "Mg", "Mg", "Mg", "Mg", "Mg", "Mg", "Mg", "Mg", "Mg", "Mg", "Mg", "Mg", "Mg", "Mg", "Mg", "Mg", "Mg", "Mg", "Mg", "Mg", "Mg", "Mg", "Mg", "Mg", "Mg", "Mg", "Mg", "Mg", "Mg", "Mg", "Mg", "Mg", "Mg", "Mg", "Mg"], "positions_A": [[4.757, 3.748, 19.165], [4.747, 5.916, 20.699], [6.654, 4.827, 17.594], [2.885, 6.998, 19.137], [2.887, 9.16, 20.679], [4.781, 8.068, 17.528], [1.004, 10.25, 19.158], [0.99, 12.407, 20.718], [2.892, 11.355, 17.566], [8.516, 3.744, 19.221], [8.522, 5.926, 20.738], [10.374, 4.831, 17.586], [6.641, 7.002, 19.191], [6.646, 9.181, 20.696], [8.516, 8.069, 17.559], [4.765, 10.246, 19.152], [4.78, 12.402, 20.714], [6.638, 11.332, 17.515], [12.273, 3.74, 19.157], [12.286, 5.91, 20.692], [14.141, 4.821, 17.518], [10.4, 7.001, 19.183], [10.389, 9.178, 20.697], [12.258, 8.09, 17.525], [8.519, 10.252, 19.141], [8.515, 12.41, 20.69], [10.401, 11.342, 17.524], [-0.001, -0.002, 14.85], [3.043, 0.755, 14.834], [0.86, 2.962, 14.864], [-1.281, 5.22, 14.854], [-3.424, 7.521, 14.861], [6.026, 1.512, 14.858], [3.882, 3.78, 14.865], [1.75, 5.981, 14.821], [-0.4, 8.235, 14.852], [9.058, 2.227, 14.858], [6.919, 4.527, 14.852], [4.778, 6.797, 14.842], [2.581, 8.999, 14.778], [-0.433, 1.751, 12.23], [2.599, 2.501, 12.23], [0.433, 4.752, 12.23], [-1.733, 7.003, 12.23], [-3.899, 9.254, 12.23], [5.632, 3.252, 12.23], [3.466, 5.502, 12.23], [1.3, 7.754, 12.23], [4.765, 0.25, 12.23], [8.664, 4.002, 12.23], [6.498, 6.253, 12.23], [4.332, 8.504, 12.23], [7.798, 1.0, 12.23], [0.0, 0.0, 9.645], [3.032, 0.75, 9.645], [0.866, 3.001, 9.645], [-1.3, 5.252, 9.645], [-3.466, 7.503, 9.645], [6.065, 1.501, 9.645], [3.899, 3.752, 9.645], [1.733, 6.003, 9.645], [-0.433, 8.254, 9.645], [9.097, 2.251, 9.645], [6.931, 4.502, 9.645], [4.765, 6.753, 9.645], [2.599, 9.004, 9.645], [-0.433, 1.751, 7.01], [2.599, 2.501, 7.01], [0.433, 4.752, 7.01], [-1.733, 7.003, 7.01], [-3.899, 9.254, 7.01], [5.632, 3.252, 7.01], [3.466, 5.502, 7.01], [1.3, 7.754, 7.01], [4.765, 0.25, 7.01], [8.664, 4.002, 7.01], [6.498, 6.253, 7.01], [4.332, 8.504, 7.01], [7.798, 1.0, 7.01]]}}, {"contact_thickness": "5 planes", "contact_strains": [-0.0157, -0.0157], "area_A2": 109.87, "weight": 0.5, "values": {"electron_barrier_eV": 0.203, "hole_barrier_eV": 0.933, "work_function_of_slab_underside_eV": 3.926, "vacuum_level_change_on_adding_sheet_eV": 0.932, "rigid_work_of_separation_J_per_m2": 0.53, "spacing_between_outer_planes_A": 2.69}, "largest_force_eV_per_A": 0.029, "structure_from_learned_potential": {"cell_A": [[11.263, 0.0, 0.0], [-5.632, 9.754, 0.0], [0.0, 0.0, 30.324]], "symbols": ["Hf", "Se", "Se", "Hf", "Se", "Se", "Hf", "Se", "Se", "Hf", "Se", "Se", "Hf", "Se", "Se", "Hf", "Se", "Se", "Hf", "Se", "Se", "Hf", "Se", "Se", "Hf", "Se", "Se", "Mg", "Mg", "Mg", "Mg", "Mg", "Mg", "Mg", "Mg", "Mg", "Mg", "Mg", "Mg", "Mg", "Mg", "Mg", "Mg", "Mg", "Mg", "Mg", "Mg", "Mg", "Mg", "Mg", "Mg", "Mg", "Mg", "Mg", "Mg", "Mg", "Mg", "Mg", "Mg", "Mg", "Mg", "Mg", "Mg", "Mg", "Mg", "Mg", "Mg", "Mg", "Mg", "Mg", "Mg", "Mg", "Mg", "Mg", "Mg", "Mg", "Mg", "Mg", "Mg", "Mg", "Mg", "Mg", "Mg", "Mg", "Mg", "Mg", "Mg", "Mg", "Mg", "Mg", "Mg", "Mg"], "positions_A": [[4.749, 3.749, 21.746], [4.748, 5.918, 23.281], [6.653, 4.827, 20.186], [2.883, 6.996, 21.722], [2.886, 9.162, 23.257], [4.782, 8.071, 20.11], [1.0, 10.262, 21.738], [0.986, 12.411, 23.302], [2.889, 11.353, 20.154], [8.517, 3.746, 21.807], [8.526, 5.928, 23.324], [10.375, 4.825, 20.174], [6.649, 7.001, 21.774], [6.65, 9.18, 23.281], [8.523, 8.068, 20.14], [4.776, 10.246, 21.736], [4.78, 12.398, 23.301], [6.64, 11.326, 20.085], [12.269, 3.729, 21.74], [12.286, 5.907, 23.272], [14.137, 4.823, 20.097], [10.399, 7.002, 21.764], [10.394, 9.179, 23.278], [12.264, 8.088, 20.102], [8.521, 10.256, 21.724], [8.513, 12.41, 23.277], [10.394, 11.345, 20.096], [0.001, 0.002, 17.5], [3.048, 0.761, 17.506], [0.861, 2.972, 17.496], [-1.282, 5.223, 17.462], [-3.428, 7.52, 17.464], [6.037, 1.516, 17.474], [3.889, 3.784, 17.502], [1.75, 5.988, 17.463], [-0.411, 8.234, 17.481], [9.064, 2.233, 17.464], [6.923, 4.527, 17.465], [4.786, 6.795, 17.463], [2.577, 9.002, 17.439], [-0.433, 1.751, 14.872], [2.599, 2.501, 14.872], [0.433, 4.752, 14.872], [-1.733, 7.003, 14.872], [-3.899, 9.254, 14.872], [5.632, 3.252, 14.872], [3.466, 5.502, 14.872], [1.3, 7.754, 14.872], [4.765, 0.25, 14.872], [8.664, 4.002, 14.872], [6.498, 6.253, 14.872], [4.332, 8.504, 14.872], [7.798, 1.0, 14.872], [0.0, 0.0, 12.257], [3.032, 0.75, 12.257], [0.866, 3.001, 12.257], [-1.3, 5.252, 12.257], [-3.466, 7.503, 12.257], [6.065, 1.501, 12.257], [3.899, 3.752, 12.257], [1.733, 6.003, 12.257], [-0.433, 8.254, 12.257], [9.097, 2.251, 12.257], [6.931, 4.502, 12.257], [4.765, 6.753, 12.257], [2.599, 9.004, 12.257], [-0.433, 1.751, 9.638], [2.599, 2.501, 9.638], [0.433, 4.752, 9.638], [-1.733, 7.003, 9.638], [-3.899, 9.254, 9.638], [5.632, 3.252, 9.638], [3.466, 5.502, 9.638], [1.3, 7.754, 9.638], [4.765, 0.25, 9.638], [8.664, 4.002, 9.638], [6.498, 6.253, 9.638], [4.332, 8.504, 9.638], [7.798, 1.0, 9.638], [0.0, 0.0, 7.0], [3.032, 0.75, 7.0], [0.866, 3.001, 7.0], [-1.3, 5.252, 7.0], [-3.466, 7.503, 7.0], [6.065, 1.501, 7.0], [3.899, 3.752, 7.0], [1.733, 6.003, 7.0], [-0.433, 8.254, 7.0], [9.097, 2.251, 7.0], [6.931, 4.502, 7.0], [4.765, 6.753, 7.0], [2.599, 9.004, 7.0]]}, "structure_after_dft": {"cell_A": [[11.263, 0.0, 0.0], [-5.632, 9.754, 0.0], [0.0, 0.0, 30.324]], "symbols": ["Hf", "Se", "Se", "Hf", "Se", "Se", "Hf", "Se", "Se", "Hf", "Se", "Se", "Hf", "Se", "Se", "Hf", "Se", "Se", "Hf", "Se", "Se", "Hf", "Se", "Se", "Hf", "Se", "Se", "Mg", "Mg", "Mg", "Mg", "Mg", "Mg", "Mg", "Mg", "Mg", "Mg", "Mg", "Mg", "Mg", "Mg", "Mg", "Mg", "Mg", "Mg", "Mg", "Mg", "Mg", "Mg", "Mg", "Mg", "Mg", "Mg", "Mg", "Mg", "Mg", "Mg", "Mg", "Mg", "Mg", "Mg", "Mg", "Mg", "Mg", "Mg", "Mg", "Mg", "Mg", "Mg", "Mg", "Mg", "Mg", "Mg", "Mg", "Mg", "Mg", "Mg", "Mg", "Mg", "Mg", "Mg", "Mg", "Mg", "Mg", "Mg", "Mg", "Mg", "Mg", "Mg", "Mg", "Mg", "Mg"], "positions_A": [[4.757, 3.748, 21.768], [4.748, 5.915, 23.3], [6.653, 4.827, 20.194], [2.884, 6.998, 21.742], [2.886, 9.16, 23.283], [4.779, 8.069, 20.129], [1.005, 10.249, 21.761], [0.99, 12.408, 23.318], [2.891, 11.353, 20.165], [8.516, 3.744, 21.821], [8.521, 5.925, 23.336], [10.376, 4.831, 20.185], [6.641, 7.002, 21.792], [6.646, 9.18, 23.297], [8.517, 8.069, 20.159], [4.764, 10.245, 21.755], [4.779, 12.402, 23.314], [6.637, 11.332, 20.116], [12.273, 3.741, 21.76], [12.285, 5.91, 23.294], [14.141, 4.822, 20.119], [10.4, 7.001, 21.785], [10.389, 9.177, 23.297], [12.26, 8.089, 20.125], [8.519, 10.252, 21.744], [8.514, 12.41, 23.291], [10.401, 11.342, 20.125], [-0.003, -0.002, 17.465], [3.044, 0.754, 17.449], [0.859, 2.962, 17.474], [-1.28, 5.221, 17.461], [-3.424, 7.52, 17.468], [6.027, 1.511, 17.468], [3.882, 3.782, 17.475], [1.752, 5.982, 17.437], [-0.398, 8.233, 17.464], [9.057, 2.226, 17.466], [6.92, 4.526, 17.459], [4.777, 6.798, 17.453], [2.58, 8.998, 17.399], [-0.433, 1.751, 14.85], [2.599, 2.501, 14.85], [0.433, 4.752, 14.85], [-1.733, 7.003, 14.85], [-3.899, 9.254, 14.85], [5.632, 3.252, 14.85], [3.466, 5.502, 14.85], [1.3, 7.754, 14.85], [4.765, 0.25, 14.85], [8.664, 4.002, 14.85], [6.498, 6.253, 14.85], [4.332, 8.504, 14.85], [7.798, 1.0, 14.85], [0.0, 0.0, 12.243], [3.032, 0.75, 12.243], [0.866, 3.001, 12.243], [-1.3, 5.252, 12.243], [-3.466, 7.503, 12.243], [6.065, 1.501, 12.243], [3.899, 3.752, 12.243], [1.733, 6.003, 12.243], [-0.433, 8.254, 12.243], [9.097, 2.251, 12.243], [6.931, 4.502, 12.243], [4.765, 6.753, 12.243], [2.599, 9.004, 12.243], [-0.433, 1.751, 9.639], [2.599, 2.501, 9.639], [0.433, 4.752, 9.639], [-1.733, 7.003, 9.639], [-3.899, 9.254, 9.639], [5.632, 3.252, 9.639], [3.466, 5.502, 9.639], [1.3, 7.754, 9.639], [4.765, 0.25, 9.639], [8.664, 4.002, 9.639], [6.498, 6.253, 9.639], [4.332, 8.504, 9.639], [7.798, 1.0, 9.639], [0.0, 0.0, 7.015], [3.032, 0.75, 7.015], [0.866, 3.001, 7.015], [-1.3, 5.252, 7.015], [-3.466, 7.503, 7.015], [6.065, 1.501, 7.015], [3.899, 3.752, 7.015], [1.733, 6.003, 7.015], [-0.433, 8.254, 7.015], [9.097, 2.251, 7.015], [6.931, 4.502, 7.015], [4.765, 6.753, 7.015], [2.599, 9.004, 7.015]]}}], "notes_on_the_results": {"known_limit": "For monolayer HfSe₂ on Mg(0001), the barriers depend on where in the sheet its HSE06 edges are lined up. If r²SCAN+rVV10's potential is read at the face that is away from the contact, in place of the innermost atoms, the electron barrier is about 0.14 eV lower, and the hole barrier as much higher, which is 12% of the sheet's gap. Which reading is the better is untested here, so that is an uncertainty, and not a correction. Both come from the same runs of our DFT code, and differ because the contact doesn't shift the potential evenly through the sheet.", "notes": ["in the slab's own method the sheet's conduction edge lies at +0.03 eV from the Fermi level, so with 0.1 eV of smearing electrons enter that band and hold the Fermi level there; the electron barrier uses HSE06's edge with its spin–orbit shift, which lies at +0.17 eV from that one", "some of the sheet's atoms lie about a bond's length from the contact's, so mixed states may lie in its gap"]}, "run_times": ["starting structure from the learned potential PET-MAD, 2 runs (79 to 92 atoms): 17 to 30 s each on 16 vCPUs (AMD EPYC, Intel Xeon).", "r²SCAN+rVV10 relaxation in our DFT code, 2 runs (79 to 92 atoms): 279 to 370 s each on 16 vCPUs (AMD EPYC).", "r²SCAN+rVV10 single point in our DFT code, 2 runs (79 to 92 atoms): 167 to 202 s each on 60 vCPUs (AMD EPYC).", "r²SCAN+rVV10 single points on the whole and its two parts in our DFT code, 2 runs (79 to 92 atoms): 177 to 204 s each on 16 vCPUs (AMD EPYC)."]}